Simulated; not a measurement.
{"formula": "VCoPd", "space_group": "C2/m", "property": "magnetocrystalline anisotropy and orbital moments", "method": {"name": "r²SCAN with spin–orbit coupling, in the projected form, by second variation, summed by tetrahedra", "program": "dft", "known_error": "On 20 ferromagnetic metals in our tests, given their measured structures and orders, it had the measured easy direction for 16 and the anisotropy constant within a factor of two for 10, but another order can reverse its sign. r²SCAN has no unique form for spins that can tilt. On 60 random magnets with small cells, in the DFT code but with smearing, older PAW data and coarser k-meshes, the spin–orbit part in its multicollinear form, which we trust less, differed from the projected form's by a median of 21%, and had the other sign for 6. In the projected form, second variation came within 10% of self-consistent runs for 56 of the 58 of those that had both."}, "notes": ["The anisotropy is for 0 K, and includes the dipolar energy. We haven't tested the orbital moments against measurements.", "The remaining notes are on the crystal's structure and ground state.", "r²SCAN puts the magnetic metals Cr, Fe and Co too low in energy beside many of their compounds, so one that has been made can seem unstable, most of all where that element is among its competing phases.", "r²SCAN can give a metal moments that are too large, or that the real one lacks, and can choose the wrong order."], "values": {"anisotropy_constant_MJ_per_m3": 0.54, "anisotropy_energy_meV_per_magnetic_atom": 0.13, "easy_axis": "[0.28 0 1]", "hard_axis": "b", "direction_is_clear_of_the_k_point_error": true, "orbital_moments_μB": {"spins along [0.28 0 1]": {"V": -0.007, "Co": 0.058}, "spins along [1 0 −0.06]": {"V": 0.005, "Co": 0.054}}}, "structure": {"cell": {"a": 8.938, "b": 2.851, "c": 6.475, "beta": 110.31}, "sites": [["V", "4i", 0.0208, 0, 0.2396], ["Co", "4i", 0.3471, 0, 0.9603], ["Pd", "4i", 0.3337, 0, 0.3895]], "relaxed_in": "r²SCAN", "starting_structure": "a calculated one from the Alexandria database"}, "ground_state": {"method": "r²SCAN", "program": "dft", "energy_above_hull_meV_per_atom": 45, "magnetic_order": "antiferromagnetic"}, "notes_on_the_results": {"notes": ["In the calculated order, spins are parallel out to 2.43 Å, and opposed in all of the Co–Co pairs at 2.60 Å and in none at 2.85 Å. The real crystal's pattern can be another.", "Spin–orbit coupling is added to the collinear state by second variation. In r²SCAN the spin moments within atomic spheres are V ±0.07, Co ±1.60 μB.", "The easiest direction is [0.28 0 1]. Spins along [1 0 −0.06] cost 0.132 meV per magnetic atom more, and along b, the hardest, 0.139. The barrier between the first two is K = 0.54 MJ/m³, to within about 0.04 from the k-points and how they are summed.", "In meV per magnetic atom, the energy along [1 0 −0.06] less that along [0.28 0 1] is made of +0.106 from spin–orbit coupling in second variation with smearing, +0.021 from removing the smearing and +0.004 from the dipolar fields between the atoms (without a sample's shape). Half the change in each element's spin–orbit energy is V −0.028, Co +0.053, Pd +0.078. That splits what two elements cause together equally between them, and would add up to the first part if second order were exact.", "Orbital moments are means over a site's atoms, projected on orthogonalised (Löwdin) atomic orbitals, in second variation, and positive where parallel to the atom's spin.", "The dipolar part is summed over the spin density of the run without spin–orbit coupling. It leaves out each atom's field on itself, taking an atom to be all the points that lie nearest to it.", "In its projected form, r²SCAN sees the spin density only along the direction that is being tested, so a tilt of the spins away from that direction has no exchange field.", "The finest k-mesh has 7,290 points. The directions' energies are summed on it by tetrahedra, which have no smearing but converge more slowly with the k-mesh. The density, the spin and orbital moments and the elements' shares have a Gaussian smearing of 0.1 eV. The PAW data and the cutoff, of 561 eV, are the defaults of the DFT code."]}, "run_times": {"this_property": ["r²SCAN single point (12 atoms, 270 k-points, spin-polarised): 22 s on 8 vCPUs (Intel Xeon).", "NumPy and SciPy, dipolar sum over the spin density: 3 s on 8 vCPUs (Intel Xeon).", "r²SCAN single point with force-theorem magnetic anisotropy, continued from the converged state, 2 runs (12 atoms, 270 k-points, spin-polarised): 6.9 min (2,160-point k-mesh for the non-self-consistent bands) and 17 min (7,290-point k-mesh for the non-self-consistent bands) on 8 vCPUs (Intel Xeon).", "Together these used 3.3 vCPU-hours."]}}